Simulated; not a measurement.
{"film": "amorphous In–Ga–Zn oxide (In:Ga:Zn = 2:3:1)", "defect": "an oxygen vacancy", "method": "Plane-wave PAW DFT in VASP 6.6.1, with the potentials In_d, Ga_d_GW, Zn, O and H, at 450 eV, in a periodic amorphous cell of about 72 metal atoms, made self-consistent at the one k-point (¼, ¼, ¼). Each run begins with a rough one in PBEsol, which in a charged cell gives a BRMIX warning, as it starts from neutral atoms. Every run is a single point at a structure that r²SCAN relaxed in our DFT code, in a cell that a learned potential had quenched. A defect's structure is a minimum from a search about one site. It needn't be the lowest there, nor its charge the stable one. The cell has one defect for about 100 O, and a uniform background cancels any charge. Its O are matched to the perfect film's by the least movement, which also names any vacant site, and a distance from the defect is from the nearest of that site and its H. r²SCAN and LAK are meta-GGAs, and HSE06 is a screened hybrid. A quadrupole coupling, as NMR sees it, is C_Q = eQV_zz/h, where V_zz is the largest principal value in size of the electric field gradient at the nucleus, with the atoms at rest and no spin. η is that tensor's asymmetry, from 0 to 1, and near 1 the sign of C_Q means little. Q is 2.85783 for ²H, −25.58 for ¹⁷O, 772 for ¹¹⁵In, 107 for ⁷¹Ga and 122 for ⁶⁷Zn, in mb (Pyykkö, Mol. Phys. 116, 1328, 2018), the last good to 8%. The cores are frozen, so their polarisation is left out. The atoms described are any H, any hydroxyl's O, the nearest metal to any H on metal and, where electrons are trapped, the nearby metal or pair of metals whose spheres gain most s electrons in r²SCAN. Beside an H, those must also match the metals that hold the electrons in our DFT code. If that leaves no O or no metal, the most changed one is added, which is that within 4 Å whose 1s level the defect moves most, up or down. In, Ga and Zn count as bonded to O within 2.65, 2.35 and 2.5 Å, and to H within 2.45, 2.2 and 2.25, and H to O within 1.3.", "film's_making": "The film is modelled by 8 cubic, periodic and stoichiometric cells of 174 atoms, with no surface and no hydrogen of their own. A learned potential cooled each from a melt, at 10 K/ps from 1,900 to 700 K, at no pressure. r²SCAN relaxed the cells to zero pressure, though a cube keeps a shear stress of about 1 GPa, and aged them: it put a vacancy (neutral, and +2) or a proton at each O, or a hydride beside each metal atom, relaxed, undid that and relaxed again, and kept any form that was over 0.04 eV lower with no O–O or metal–metal bond. A wider search can still find lower ones. A sputtered or ALD film isn't made so, and its structure may differ.", "known_errors": "Against PySCF's r²SCAN with all electrons in 11 small molecules, the gradients at In, Ga and Zn were on average 10 to 12% too small with the usual potentials, and 2 to 4% with semicore ones, which free the next s and p shells. With either they were about 4% too small at O, and 3% too large at H. In four cells of amorphous InGaZnO₄, semicore potentials raised In's by 10%, Ga's by 9% and Zn's by 4%. No value here is corrected for that. In five defects' cells with the usual potentials, a cutoff of 600 eV or four k-points moved an element's in r²SCAN by under 1% on average. No larger cell was tried, and no second code has repeated a film.", "lab_check": "Against seven measured couplings of Zn, Ga and O in crystalline oxides and hydroxides, r²SCAN's median miss was 20%, which misses our bar of 15%, LAK's 20% and HSE06's 18%. r²SCAN's were 20 to 26% too small at three Ga, 43% at the one Zn, and up to 17% too large at three O. With semicore potentials, which we tried afterwards, its median miss was 18%. We found none at In or H, or in a film.", "series": "Quadrupole couplings: oxygen vacancies in amorphous In–Ga–Zn oxide (In:Ga:Zn = 2:3:1)", "cell": {"name": "cell 6, site 103", "atoms_with_no_defect": "In24 Ga36 Zn12 O102", "side_Å": 13.13, "film's_density_g/cm³": 5.81}, "charge": "+2", "metals_about_the_vacant_site_in_the_perfect_film": "InGa2", "atoms_within_4_Å_of_the_defect_or_described_below,_by_their_numbers_in_this_cell,_xyz_in_Å": "the vacant site: 0.00 0.00 0.00; O 94: 0.10 -1.23 -1.55; Ga 49: 0.16 -2.16 0.05; In 1: -1.12 0.39 -1.83; O 118: -2.72 0.01 0.13; O 105: -1.13 0.80 2.38; Ga 24: 0.19 2.07 1.81; O 85: 1.96 -1.99 0.42; Zn 66: -2.22 -0.78 1.79; O 81: -1.07 -2.31 1.53; O 158: 1.84 1.42 1.99; In 8: 2.77 -0.32 1.43; O 98: -2.04 2.08 -1.23; O 138: 0.12 3.26 0.46; O 141: 1.33 -1.10 2.99; O 80: -0.14 1.61 -3.29; O 126: -2.71 -0.72 -2.50; O 152: -0.60 -3.73 -0.55; O 101: 2.37 -0.09 -3.02; Zn 65: 0.17 0.23 3.84; Ga 30: -3.65 -1.10 -0.99", "about_this_form": ["The perfect film here is a lower form of the cell, to which the search for this defect led."], "nuclei": [{"nucleus": "¹⁷O of atom 94", "is": "the most changed O within 4 Å", "neighbours_(and_how_many_O_each_metal_has)": "Ga at 1.86 Å (4 O), In at 2.04 Å (5 O), In at 2.31 Å (5 O)", "from_the_defect_Å": 1.98, "in_the_perfect_film": "Ga at 2.04 Å (5 O), In at 2.13 Å (5 O), Ga at 2.17 Å (5 O), In at 2.18 Å (5 O)", "moved_from_there_Å": 0.71, "in_the_perfect_film_in_r²SCAN": {"C_Q_MHz": 2.54, "η": 0.83}, "C_Q_MHz": {"r²SCAN": 6.73, "LAK": 6.31, "HSE06": 6.96}, "η": {"r²SCAN": 0.12, "LAK": 0.17, "HSE06": 0.1}}, {"nucleus": "⁷¹Ga of atom 30", "is": "the most changed metal within 4 Å", "neighbours": "O at 1.81, 1.83, 1.83 and 1.84 Å; nearest metal In at 2.94 Å", "from_the_defect_Å": 3.94, "in_the_perfect_film": "O at 1.78, 1.83, 1.85 and 1.89 Å; nearest metal In at 3.00 Å", "moved_from_there_Å": 0.07, "in_the_perfect_film_in_r²SCAN": {"C_Q_MHz": -20.6, "η": 0.73}, "C_Q_MHz": {"r²SCAN": -15.2, "LAK": -15.2, "HSE06": -15.9}, "η": {"r²SCAN": 0.53, "LAK": 0.52, "HSE06": 0.52}}], "other_atoms_within_4_Å": {"columns": "the atom (and its neighbours), its distance from the defect in Å, C_Q in MHz in the perfect film in r²SCAN, the same here in r²SCAN, LAK and HSE06, and η here in r²SCAN", "rows": ["Ga 49 (4 O, was 5 O) 2.17 -14.3 24.2 24.1 24.8 0.44", "In 1 (5 O) 2.18 106 330 325 345 0.89", "O 118 (In2GaZn) 2.73 2.24 2.24 2.09 2.35 0.62", "O 105 (Ga2Zn2) 2.75 2.61 -2.47 -2.39 -2.55 0.50", "Ga 24 (4 O) 2.76 -14.5 27.0 27.1 28.2 0.48", "O 85 (In2Ga) 2.82 4.98 5.84 5.51 6.01 0.54", "Zn 66 (4 O) 2.96 21.4 -11.1 -11.2 -11.2 0.61", "O 81 (In2GaZn) 2.97 -1.79 -3.31 -3.31 -3.34 0.54", "O 158 (In2Ga, was In2GaZn) 3.06 -2.26 4.16 3.81 4.38 0.86", "In 8 (5 O) 3.14 -120 -158 -154 -165 0.95", "O 98 (In2Ga) 3.17 5.53 5.26 4.77 5.54 0.21", "O 138 (Ga2, was InGa2) 3.29 5.55 5.43 5.21 5.58 0.39", "O 141 (In3Zn) 3.45 -1.85 -2.12 -2.03 -2.20 0.50", "O 80 (InGa2) 3.67 5.11 5.49 5.23 5.63 0.39", "O 126 (In2Ga) 3.76 5.38 5.03 4.62 5.26 0.41", "O 152 (InGa3) 3.82 -2.01 -2.44 -2.32 -2.50 0.61", "O 101 (InGa2) 3.84 4.73 5.18 4.70 5.39 0.38", "Zn 65 (4 O, was 5 O) 3.85 28.6 26.7 27.2 27.2 0.63"]}, "run_times": ["r²SCAN ground state, with core levels and field gradients, in VASP, 2 runs (173 to 174 atoms): 512 to 978 s each on 16 vCPUs (AMD EPYC, Intel Xeon).", "LAK ground state, with core levels and field gradients, in VASP (173 atoms): 869 s on 16 vCPUs (Intel Xeon).", "HSE06 ground state, with core levels and field gradients, in VASP (173 atoms): 3,788 s on 16 vCPUs (AMD EPYC)."]}